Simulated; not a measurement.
{"formula": "CaSeO4", "space_group": "Cmce", "property": "refractive index and optical absorption", "method": {"name": "r²SCAN by independent particles, moved to HSE06's gap, without excitons, local fields, phonons or spin–orbit coupling", "program": "dft", "known_error": "In our tests on 54 crystals with direct gaps over 1.2 eV, it missed the refractive index measured below the gap by 3% on average, while Abbe numbers were about a quarter too high, and absorption near the edge was often only half the measured."}, "notes": ["Coordinates of k are in the reciprocal axes of the conventional cell.", "The remaining notes are on the crystal's structure and ground state.", "The gap in r²SCAN is typically 20 to 30% too narrow, by our tests."], "structure": {"cell": {"a": 7.204, "b": 14.416, "c": 6.376}, "sites": [["Ca", "8f", 0, 0.1247, 0.1203], ["Se", "8f", 0, 0.1233, 0.6165], ["O", "8f", 0, 0.0389, 0.7898], ["O", "8f", 0, 0.2184, 0.7589], ["O", "16g", 0.1786, 0.1192, 0.4563]], "relaxed_in": "r²SCAN", "starting_structure": "a calculated one from the Materials Project"}, "values": {"refractive_index_at_long_wavelengths": 1.71, "electronic_permittivity": 2.92, "refractive_index_at_589_nm": 1.73, "refractive_index_at_589_nm_by_polarisation": {"along a": 1.7, "along b": 1.7, "along c": 1.77}, "birefringence_at_long_wavelengths": 0.072, "birefringence_at_589_nm": 0.075, "abbe_number": 57, "onset_of_direct_absorption_at_1_per_μm_eV": 6.59, "onset_above_band_gap_eV": 0.71, "onset_of_direct_absorption_at_10_per_μm_eV": 7.02, "direct_absorption_at_589_nm_per_μm": 0, "efficiency_of_an_ideal_solar_cell_0.5_μm_thick_by_direct_absorption_percent": 0.0}, "ground_state": {"method": "r²SCAN", "program": "dft", "energy_above_hull_meV_per_atom": 0, "magnetic_order": "none"}, "notes_on_the_results": {"notes": ["Every transition is moved up by 1.33 eV, which makes the least direct gap 6.13 eV, as in HSE06. The band gap in HSE06 is 5.88 eV, and without phonons nothing is absorbed between the two.", "The transition across r²SCAN's least direct gap, at a point near k = (0, 0.17, 0), is forbidden or nearly so: its Kane energy 2|p|²/m is under 0.01 eV. The first transition at that point whose mean Kane energy is 1 eV or more lies 0.62 eV higher.", "Direct absorption that is under 1 per μm, but can still matter in a thick piece, begins at the least direct gap of 6.13 eV.", "Some polarisation reaches 1 per μm at 6.48 eV, and at 6.64 eV all of them do, a spread of 0.16 eV. By axis, it is first reached at 6.59 eV along a, 6.64 eV along b and 6.48 eV along c.", "Up to 13 eV, the mean ε₂, smoothed, has peaks of 2.3 at 8.3 eV, 3.9 at 9.8 eV and 4.2 at 11.8 eV.", "The onsets share the error of HSE06's gap. In our tests on crystals other than halides to which it gave 4 to 6 eV, HSE06 missed 14 measured band gaps by 0.4 eV on average, nearly always too narrow, and 28 edges of absorption by as much, either way."]}, "run_times": {"this_property": ["HSE06 single point with band energies (24 atoms, 3×3×3 k-mesh, bands at 4 k-points): 2.1 min on 16 vCPUs (Intel Xeon).", "r²SCAN single point with independent-particle optics, 2 runs (24 atoms, 48 k-points): 36 s (1 k-point for the optics, 66 empty bands) and 14 min (92 empty bands) on 4 vCPUs (AMD EPYC).", "Together these used 91 vCPU-minutes."]}}